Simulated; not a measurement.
{"formula": "BaTe2F10", "space_group": "C2/c", "property": "point defect", "of": {"defect": "interstitial F"}, "method": {"name": "r²SCAN+rVV10 supercell at one k-point, searched from several starting structures in PBEsol, relaxed in VASP, given its energies by single points in our DFT code, corrected for its size, and set against HSE06's band edges", "program": "VASP 6.6.1 for the supercells' structures, with our DFT code for their energies, our DFT code for the band edges and the permittivity, and pydefect 0.10.1 for the correction", "known_error": "This sort of defect wasn't checked systematically, but donors' levels deeper than 0.1 eV were 0.4 eV from measured ones on average, and anion vacancies' 0.6 eV, and localised holes were up to 0.8 eV too deep; formation energies were 0.5 eV off for Schottky and Frenkel pairs, nearly all in halides, and a like calculation of neutral oxygen vacancies was 0.8 eV off. All those tests but the oxygen vacancies' had VASP's energies for the supercells, and not our DFT code's. The cells weren't relaxed again in our DFT code, which would usually change the energies only slightly."}, "notes": ["Charges from +1 to −1 were calculated, in a supercell of 78 atoms whose images lie 10.0 Å apart. There, at one mean-value k-point, away from Γ, VASP relaxed nine defect structures with PBEsol, and then, with r²SCAN+rVV10, the best at each charge that the defect held. A relaxation stops, often at its first step in the second functional, once it is predicted to gain under 4 meV more in the first or 8 meV in the second, and that gain is counted. One that runs out of steps may have up to 50 meV left. The size correction (after Kumagai and Oba) uses a static permittivity of 6.4 to 10.0 by axis.", "The remaining notes are on the crystal's structure and ground state.", "The gap of a halide in r²SCAN+rVV10 is typically 25 to 35% too narrow, by our tests."], "caution": "Some of these results are doubtful; see the notes after them.", "values": {"host_band_gap_eV": 6.56, "stable_charges": [1, 0, -1], "transition_levels": [{"charges": "+1/0", "above_valence_band_eV": null, "below_conduction_band_eV": null}, {"charges": "0/-1", "above_valence_band_eV": 3.15, "below_conduction_band_eV": 3.4, "kind": "hole localised at the defect"}], "formation_energy_with_fermi_level_at_valence_band_top_eV": {"+1": -0.55, "0": 0.68, "-1": 3.84}, "formation_energy_with_fermi_level_in_mid_gap_eV": 0.56, "growth_for_these_energies": {"favours_the_defect": "most", "chemical_potentials_from_elements_at_0_K_eV": {"F": -1.88}, "in_equilibrium_with": ["solid BaTeF₆ (structure by analogy)", "solid TeF₆ from the Materials Project"]}, "opposite_growth": {"chemical_potentials_from_elements_at_0_K_eV": {"F": -2.95}, "in_equilibrium_with": ["elemental Te", "solid BaTeF₆ (structure by analogy)"], "adds_to_formation_energy_eV": 1.08}, "unpaired_electrons": {"+1": 0, "0": 1, "-1": 0}}, "structure": {"cell": {"a": 17.112, "b": 4.816, "c": 9.992, "beta": 111.54}, "sites": [["Ba", "4e", 0, 0.04, 0.25], ["Te", "8f", 0.1606, 0.452, 0.5642], ["F", "8f", 0.061, 0.2538, 0.555], ["F", "8f", 0.0737, 0.4389, 0.8695], ["F", "8f", 0.1094, 0.2747, 0.1522], ["F", "8f", 0.1676, 0.0968, 0.4625], ["F", "8f", 0.2024, 0.2612, 0.7485]], "relaxed_in": "r²SCAN+rVV10", "starting_structure": "a calculated one from the Materials Project"}, "ground_state": {"method": "r²SCAN+rVV10", "program": "our DFT code", "energy_above_hull_meV_per_atom": 0, "magnetic_order": "none"}, "notes_on_the_results": {"notes": ["Aligned by the mean electrostatic potential, HSE06's valence-band top lies 0.64 eV below r²SCAN+rVV10's, and its conduction-band bottom 0.41 eV above r²SCAN+rVV10's, whose gap is 5.51 eV with the supercell's settings. These values leave out spin–orbit coupling, which narrows the ground state's gap by 0.10 eV. Unless it is said below, a deep level stays put while those edges move, so its depth changes by that edge's shift.", "The formation energies and levels are from single points in our DFT code with r²SCAN+rVV10, at the same k-point, on the structures that VASP relaxed: the perfect cell's and the defect's at charges of +1, 0 and −1, and also as the trapped hole distorts it. The elements' energies are our DFT code's too, as the chemical potentials are. The structures, the spins, the orbitals that decide which states count and the relaxation that follows a capture are VASP's. So are r²SCAN's own gap and band edges above, and the energy by which the perfect crystal traps a carrier, which therefore compares only roughly with the energies here.", "The level (+1/0) isn't settled, since if the localised hole comes out too deep, it comes out too near the valence band. The crossing (+1/−1) doesn't depend on that, and lies 2.19 eV above the valence-band top. At the level (0/−1) the hole is localised on and around one Te (one with 6 F neighbours). Its energy is taken from the orbital that it empties, in the distorted cell with that orbital filled, since r²SCAN would spread it out, and moves with the valence-band top from r²SCAN to HSE06. In our tests holes that spread this far over their neighbours came out 0.2 to 0.3 eV too deep in a cell of the usual size.", "At a charge of −1, it has 1 Te at 1.98 Å. At a charge of +1, it has 1 Te at 1.85 Å, and one F atom has moved 1.5 Å off its site. At a charge of 0 the defect has the localised hole. 31% of its orbital is on one Te, with 54% in all on four F nearby. The Te's 6 bonds to F, of 1.97 to 2.34 Å, shorten by between 0.04 and 0.34 Å.", "From its element at 0 K, whatever else that would form, it costs 1.88 eV less.", "The following capture's numbers are only for information, and aren't settled, since the carrier is loosely trapped, and in GaN such a one's emission came out 0.8 eV too low. At a charge of 0 the defect can capture an electron from the conduction-band bottom, which frees 3.40 eV. The atoms then move, by 5.6 amu^½ Å in mass-weighted distance, and give 1.64 eV to phonons, so the emission peaks at 1.76 eV. Of that relaxation, 0.46 eV is the correction for the cell's size, mostly for the ions' polarisation beyond it. The motion and its forces are only those within the cell. By the forces that set off that motion, the phonons' mean energy is 65 meV, and so the Huang–Rhys factor is 25. That makes the band 0.77 eV wide at half its height in the cold, and 0.83 eV at 300 K. The two states' parabolas cross 0.47 eV up, which is the classical barrier to capture without light. Any error in HSE06's gap passes into these energies.", "By this method a hole also traps itself in the perfect crystal, by 1.22 eV, so no more than the rest of its depth binds it to the defect.", "These numbers aren't settled, and are only for information. Counted from the valence-band top, the runs put the level (+1/0) at 1.23 eV.", "F₂ is taken as no richer than at 1000 K and 1 bar, and all else is at 0 K. With the Fermi level less than 0.55 eV above the valence-band top, or less than 2.72 eV below the conduction-band bottom, its energy is below zero, so it would form until it had pushed the Fermi level back.", "The charge 0 may not be stable, since its hole moves with a band edge that may lie far beyond HSE06's. Only its likeliest places were calculated, so a lower one may have been missed. Only the nearest neighbours are listed, so longer bonds may be left out. HSE06 often makes so wide a gap too narrow, by a few tenths of an eV or, in the widest, by over 2 eV, so levels may lie further from one edge or both than is given, and one just inside the true gap may be missed. The edges' error also passes into the formation energies of charged states, and of those with a shallow or localised carrier."]}, "run_times": {"this_property": ["Our DFT code, r²SCAN single point (26 atoms, 30 k-points): 13 s on 4 vCPUs (AMD EPYC).", "Our DFT code, r²SCAN single point (26 atoms, 108 k-points): 18 s on 16 vCPUs (AMD EPYC).", "Our DFT code, r²SCAN single point with band energies, 3 runs (26 atoms, 30 k-points): from 12 s (bands at 33 k-points) to 14 s (bands at 67 k-points) on 16 vCPUs (AMD EPYC), summing to 39 s.", "Our DFT code, HSE06 single point with band energies (26 atoms, 16 k-points, bands at 4 k-points): 2.2 min on 16 vCPUs (AMD EPYC).", "Our DFT code, r²SCAN single point with band energies (26 atoms, 60 k-points, bands at 4 k-points): 23 s on 4 vCPUs (Intel Xeon 6975P-C).", "Our DFT code, r²SCAN DFPT Γ-point phonons, permittivity and Born charges with their ground state (26 atoms, 30 k-points, further k-points of its own for the field's response): 77 s on 16 vCPUs (AMD EPYC).", "pydefect, finite-size charge corrections, 16 runs: 2 to 4 s each on 4 vCPUs, summing to 41 s.", "Our DFT code, r²SCAN+rVV10 single point, 5 runs (1 k-point): from 37 s (78 atoms) to 2.0 min (79 atoms, spin-polarised) on 4 vCPUs (Intel Xeon), summing to 5.5 min.", "Our DFT code, r²SCAN+rVV10 single point with band energies, 2 runs (26 atoms, 60 k-points): 56 s (bands at 4 k-points) and 56 s (bands at 13 k-points) on 4 vCPUs (Intel Xeon).", "Its runs, timed or not, include those on the perfect crystal, and any on an element, but not those behind its hull of competing phases."]}}